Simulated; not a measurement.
{"formula": "Ag2ZnSiO4", "space_group": "Pc", "property": "core-level shift in X-ray photoemission", "of": {"line": "Zn 2p", "reference": "zinc, in space group 194"}, "method": {"name": "r²SCAN without spin–orbit coupling, with a core electron taken out of one atom in a supercell of 64 atoms, and the valence electrons relaxed (ΔSCF). Our own script subtracts the reference crystal's result", "program": "VASP 6.6.1, with our DFT code and pydefect 0.10.1 for a charged supercell's images", "known_error": "In our tests on 16 lines of oxides with a gap, 11 shifts were 0.4 to 1.5 eV above the measured ones, by 1.1 on average, and the others, which were Ti's and those of the narrow-gap Bi₂O₂Se, were up to 0.8 below them."}, "notes": ["The hole leaves the supercell charged. The screening part includes a correction of +0.55 eV for its periodic images, with the electrons' permittivity of 4.0 to 4.1 that our DFT code gives in r²SCAN.", "Counted from the valence band's top, as the known error's measurements of such crystals are too, a shift tells as much of that top as of the atom's charge. Counted from the Fermi level, as most spectra are, the line would lie higher by up to that top's real distance from the conduction band. The top is r²SCAN's, whose error differs between kinds of state, so a small shift between two crystals with unlike tops may be the functional's.", "A positive shift is a higher binding energy than the reference's. The initial-state part is from the level's depth in the ground state, and the screening part is positive where the hole is screened less well than in the reference. Satellites, vibrations and surfaces are left out.", "The level's depth is from the crystal's own cell, and the screening part from two runs of the supercell with the same settings, with the hole and without. There the hole's atom is a species of its own, and the others may have softer PAW files.", "The reference was calculated at its measured structure.", "The remaining notes are on the crystal's structure and ground state.", "r²SCAN puts Cu's and Ag's filled d levels too high, so such a compound's gap is typically 0.8 to 1.5 eV too narrow, and can close."], "structure": {"cell": {"a": 5.468, "b": 5.454, "c": 8.779, "beta": 127.53}, "sites": [["Ag", "2a", 0, 0.1992, 0], ["Ag", "2a", 0.2194, 0.2986, 0.7348], ["Zn", "2a", 0.4805, 0.1912, 0.4919], ["Si", "2a", 0.7337, 0.3117, 0.2436], ["O", "2a", 0.0643, 0.2892, 0.2812], ["O", "2a", 0.4735, 0.154, 0.0509], ["O", "2a", 0.6248, 0.4012, 0.7109], ["O", "2a", 0.7683, 0.2069, 0.4305]], "relaxed_in": "r²SCAN", "starting_structure": "a measured one from the Crystallography Open Database"}, "values": {"binding_energy_from_the_valence_band_top_eV": 1020.12, "binding_energy_shift_eV": -1.68, "initial_state_part_eV": -3.86, "screening_part_eV": 2.18, "counted_from": "the valence band's top", "reference_counted_from": "the Fermi level"}, "ground_state": {"method": "r²SCAN", "program": "our DFT code", "energy_above_hull_meV_per_atom": 15, "magnetic_order": "none"}, "run_times": {"this_property": ["Our DFT code, r²SCAN DFPT permittivity and Born charges with their ground state (16 atoms, 150 k-points, 600-point k-mesh for the field's response in a reduced basis): 9.2 min on 16 vCPUs (Intel Xeon).", "pydefect, image-charge correction: 1 s on 4 vCPUs (Intel Xeon).", "Its runs, timed or not, include those on its reference."]}}